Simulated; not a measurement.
{"formula": "BaSr3Si2", "space_group": "Pmc2_1", "property": "electronic permittivity and Born charges", "method": {"name": "HSE06 perturbation theory, with the ions held, on the structure from r²SCAN", "program": "dft", "known_error": "In our tests of HSE06 on 19 crystals without moments, the electronic permittivity was typically 2% from the measured one, and at worst 35% too low."}, "notes": ["The structure's stability wasn't tested in HSE06."], "caution": "Some of these results are doubtful; see the notes after them.", "values": {"electronic_permittivity": null, "refractive_index": null, "principal_refractive_indices": null, "birefringence": null, "reflectance_below_the_gap": null, "electronic_polarisability_Å3_per_formula_unit": null, "electronic_permittivity_tensor": null, "born_charges_e": null}, "structure": {"cell": {"a": 5.198, "b": 9.618, "c": 8.353}, "sites": [["Ba", "2a", 0, 0.0756, 0], ["Sr", "2a", 0, 0.3314, 0.3726], ["Sr", "2b", 0.5, 0.174, 0.6678], ["Sr", "2b", 0.5, 0.4254, 0.0439], ["Si", "2a", 0, 0.3547, 0.7589], ["Si", "2b", 0.5, 0.1516, 0.2786]], "relaxed_in": "r²SCAN", "starting_structure": "a calculated one from the Alexandria database"}, "ground_state": {"method": "r²SCAN", "program": "dft", "energy_above_hull_meV_per_atom": 4, "magnetic_order": "none"}, "notes_on_the_results": {"notes": ["The numbers that follow are only as calculated, and are too unsure to count as results. The response to a field didn't converge with the k-points of our usual mesh, and no finer one was run.", "Electronic permittivity ε∞, with the ions held: 11.65 along a, 11.42 along b and 12.02 along c, with a mean of 11.70. Well below the gap and above the vibrations, the mean gives a refractive index of 3.420, and the birefringence is 0.088.", "Born charges in e, as means over directions: Ba +2.36 (principal values +2.05, +2.37 and +2.66), Sr1 +1.66, Sr2 +1.72, Sr3 +2.30, Si1 −3.96, Si2 −4.08.", "Where the gap without exact exchange is narrow or closed, as it is here, HSE06's electronic permittivity can be far off.", "The remaining notes are on the crystal's structure and ground state.", "In r²SCAN, a gap as narrow as this crystal's is often half the real one, or less."]}, "run_times": {"this_property": ["HSE06 single point (12 atoms, 24 k-points): 24 s on 16 vCPUs (AMD EPYC).", "HSE06 DFPT permittivity and Born charges with their ground state (12 atoms, 24 k-points): 21 min on 32 vCPUs (AMD EPYC).", "Together these used 11 vCPU-hours."]}}